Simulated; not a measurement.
{"formula": "MoCoNi4", "space_group": "C2/m", "property": "relaxed structure and formation energy", "method": {"name": "r²SCAN", "program": "dft", "known_error": "On magnetic metals in our tests, it missed measured formation enthalpies by 0.08 eV per atom and volumes by 2% on average. Its competing phases and elements may have used any of our builds. Put on one zero, their energies agreed within 0.13 meV per atom in nine of ten, but about one magnetic run in fifty ended in another state."}, "notes": ["A learned potential took the relaxation's first steps, and DFT finished it. No distortion of lower symmetry was looked for, except any that an order of spins or orbitals brings, so the crystal may be unstable against one.", "The hull is built from a list of measured and predicted phases of these elements, in the same method. Most of those were relaxed by a learned potential and then loosely by DFT, which in a few left the potential's cell as it was.", "In our tests the cohesive energies of 22 transition metals missed by 0.4 eV per atom on average, and a compound carries its elements' errors in proportion.", "The states at the Fermi level are averaged over about 0.1 eV.", "A label such as Ni1 counts that element's sites, in the structure's order.", "The formation energy is relative to bcc Mo, ferromagnetic fcc Co (lower in r²SCAN than its usual form) and ferromagnetic fcc Ni.", "Our list of phases has no other structure of this formula, so none was compared.", "r²SCAN puts the magnetic metals Cr, Fe and Co too low in energy beside many of their compounds, so one that has been made can seem unstable, most of all where that element is among its competing phases. In our tests, the formation energies of CoSb, Co₂P, Zr₂Co, HfCo₂, FeGe, FeSi and Cr₃Si lay about 0.1 to 0.2 eV per atom above measured ones, but those of Pt's alloys with Cr or Fe (CrPt₃, FePt, FePt₃ and Fe₃Pt) lay about as far below.", "r²SCAN can give a metal moments that are too large, or that the real one lacks, and can choose the wrong order."], "values": {"formation_energy_eV_per_atom": 0.019, "energy_above_hull_meV_per_atom": 63, "cohesive_energy_eV_per_atom": 4.81, "band_gap_eV": 0.0, "states_at_fermi_level_per_eV_per_atom": 0.65, "unenhanced_sommerfeld_coefficient_mJ_per_K2_per_mol_of_atoms": 1.54, "density_g_per_cm3": 9.54, "volume_Å3_per_atom": 11.3, "magnetic_order": "ferromagnetic", "kind_of_order_is_decided_in_this_method": true, "net_moment_μB_per_formula_unit": 3.22, "dimensions_of_bonding": 3, "is_polar": false, "nearest_neighbours_Å": {"Ni–Ni": 2.48, "Co–Ni": 2.49, "Mo–Ni": 2.51}, "neighbours": {"Mo": "10 Ni (6 at 2.51 and 4 at 2.53 Å) and 2 Co at 2.53 Å [cuboctahedron]", "Co": "10 Ni (2 at 2.49 and 8 at 2.52 Å) and 2 Mo at 2.53 Å [cuboctahedron]", "Ni1": "7 Ni (1 at 2.48, 2 at 2.52 and 4 at 2.53 Å), 3 Mo at 2.51 Å and 2 Co at 2.52 Å [cuboctahedron]", "Ni2": "3 Co (1 at 2.49 and 2 at 2.52 Å), 7 Ni (2 at 2.50, 2 at 2.52 and 3 at 2.53 Å) and 2 Mo at 2.53 Å [cuboctahedron]"}, "lowest_mixture_of_other_formulas": [{"formula": "MoNi3", "space_group": "Pmmn", "share_of_atoms": 0.667, "formation_energy_eV_per_atom": -0.054, "structure_is_from": "the Materials Project"}, {"formula": "CoNi", "space_group": "Pmma", "share_of_atoms": 0.333, "formation_energy_eV_per_atom": -0.024, "structure_is_from": "our own calculations"}], "energy_above_that_mixture_meV_per_atom": 63}, "structure": {"cell": {"a": 4.37, "b": 7.502, "c": 4.382, "beta": 109.25}, "sites": [["Mo", "2a", 0, 0, 0], ["Co", "2d", 0, 0.5, 0.5], ["Ni", "4g", 0, 0.335, 0], ["Ni", "4h", 0, 0.1685, 0.5]], "relaxed_in": "r²SCAN", "before_relaxation": {"source": "a calculated one from the Alexandria database", "space_group": "C2/m", "cell": {"a": 4.417, "b": 7.585, "c": 4.422, "beta": 109.69}, "sites": [["Mo", "2a", 0, 0, 0], ["Co", "2d", 0, 0.5, 0.5], ["Ni", "4g", 0, 0.3349, 0], ["Ni", "4h", 0, 0.1688, 0.5]]}}, "run_times": {"relaxation_and_ground_state": ["The learned potential PET-OMat, first guess at the structure, which DFT may not use (6 atoms): 8 s on 4 vCPUs (Intel Xeon).", "r²SCAN single point, 5 runs (6 atoms): from 8 s (135 k-points, spin-polarised) to 23 s (672 k-points, spin-polarised, light settings) on 4 vCPUs (AMD EPYC), summing to 88 s.", "r²SCAN single point, 13 runs (spin-polarised): from 8 s (6 atoms, 768 k-points, light settings) to 45 s (12 atoms, 726 k-points) on 16 vCPUs (AMD EPYC), summing to 4.4 min.", "r²SCAN relaxation, 3 runs (spin-polarised, 5 steps): from 17 s (6 atoms, 576 k-points) to 33 s (12 atoms, 320 k-points) on 16 vCPUs (AMD EPYC), summing to 83 s.", "r²SCAN single point with band energies, 2 runs (6 atoms, 1,452 k-points, bands at 470 k-points, spin-polarised): 16 to 23 s each on 16 vCPUs (AMD EPYC).", "Together these used 1.8 vCPU-hours."]}}